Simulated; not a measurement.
{"formula": "K3NaW2O8", "space_group": "C2/c", "property": "elastic stiffness", "method": {"name": "r²SCAN, from the stresses under strains of about 1% with the atoms relaxed, at 0 K", "program": "dft", "known_error": "In our tests of r²SCAN on semiconductors and insulators without moments, the bulk modulus was typically 6% from the measured one (167 crystals), and the shear modulus 4%, mostly too high (57)."}, "notes": ["The constants are the independent ones, in Voigt's notation, with x along a and y in the plane of a and b.", "The first three moduli are a polycrystal's, as Hill's means of Reuss's and Voigt's bounds, and they give the sound speeds and the Debye temperature. The hydrostatic bulk modulus is a single crystal's, in the limit of zero pressure. The minimum conductivity is Cahill's estimate of what vibrations alone would carry in the same solid fully disordered, at high temperature, and isn't the crystal's.", "An elastically stable crystal can still have unstable vibrations.", "The values leave out spin–orbit coupling.", "The remaining notes are on the crystal's structure and ground state.", "In a wide-gap oxide of Ti, V, Nb, Ta, Mo or W, the gap in r²SCAN is typically 0 to 15% below the measured edge of absorption, by our tests."], "structure": {"cell": {"a": 10.406, "b": 6.04, "c": 15.212, "beta": 90.62}, "sites": [["K", "4e", 0, 0.066, 0.25], ["K", "8f", 0.173, 0.4726, 0.9155], ["Na", "4a", 0, 0, 0], ["W", "8f", 0.1613, 0.4751, 0.6391], ["O", "8f", 0.0721, 0.2257, 0.6243], ["O", "8f", 0.0795, 0.3111, 0.0801], ["O", "8f", 0.1759, 0.4401, 0.2505], ["O", "8f", 0.1858, 0.0529, 0.4116]], "relaxed_in": "r²SCAN", "starting_structure": "a measured one from the Crystallography Open Database"}, "values": {"bulk_modulus_GPa": 30.3, "shear_modulus_GPa": 17.1, "young_modulus_GPa": 43.2, "poisson_ratio": 0.26, "elastically_stable": true, "elastic_constants_GPa": {"C11": 44.8, "C12": 26.0, "C13": 8.6, "C22": 57.6, "C23": 15.5, "C33": 80.6, "C44": 16.0, "C55": 12.6, "C66": 19.4, "C15": -3.1, "C25": -4.5, "C35": -5.4, "C46": -3.8}, "density_g_per_cm3": 4.42, "hydrostatic_bulk_modulus_GPa": 29.0, "bulk_modulus_bounds_GPa": [29.0, 31.5], "shear_modulus_bounds_GPa": [15.8, 18.5], "universal_anisotropy_index": 0.92, "bulk_over_shear_modulus": 1.77, "young_moduli_along_x_y_z_GPa": [33.0, 40.8, 74.9], "linear_compressibilities_along_x_y_z_per_TPa": [16.5, 8.15, 9.83], "longitudinal_sound_speed_km_per_s": 3.47, "transverse_sound_speed_km_per_s": 1.97, "mean_sound_speed_km_per_s": 2.19, "debye_temperature_K": 253, "minimum_lattice_thermal_conductivity_W_per_m_K": 0.62}, "ground_state": {"method": "r²SCAN", "program": "dft", "energy_above_hull_meV_per_atom": 4, "magnetic_order": "none"}, "run_times": {"this_property": ["r²SCAN relaxation in a fixed cell for the elastic constants, 9 runs (28 atoms, 42 k-points): from 15 s (3 steps) to 54 s (5 steps) on 16 vCPUs (AMD EPYC), summing to 5.2 min."]}}